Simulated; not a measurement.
{"formula": "SrPtAl3", "space_group": "Pnma", "property": "plasma frequency and Fermi velocity", "method": {"name": "r²SCAN", "program": "The DFT code and BoltzTraP2 26.3.1", "known_error": "In our tests on 28 metals, its plasma frequencies missed the measured ones by 13% in the median and were mostly too high, most of all in the magnets Fe and FeSn, at 1.7 and 2.6 times the measured."}, "notes": ["BoltzTraP2 interpolated the bands from 4224 irreducible k-points. The sums over the Fermi surface are at 300 K, without spin–orbit coupling. The plasma frequency is Drude's, unscreened. All electrons are taken to have one mean free path λ, which isn't calculated. Correlations that make electrons heavier are left out."], "caution": "The crystal's structure or ground state is in some doubt; see the notes after the results.", "values": {"plasma_frequency_eV": 3.54, "rms_fermi_velocity_1e5_m_per_s": 5.42, "resistivity_times_mean_free_path_1e-16_ohm_m2": 22.8, "lowest_plasma_frequency_eV": 2.71, "highest_plasma_frequency_eV": 4.49, "resistivity_times_mean_free_path_along_best_axis_1e-16_ohm_m2": 15.1, "resistivity_times_mean_free_path_along_worst_axis_1e-16_ohm_m2": 33.1}, "structure": {"cell": {"a": 8.434, "b": 4.283, "c": 11.324}, "sites": [["Sr", "4c", 0.181, 0.25, 0.0097], ["Pt", "4c", 0.1082, 0.25, 0.3583], ["Al", "4c", 0.0544, 0.25, 0.5844], ["Al", "4c", 0.3529, 0.25, 0.7261], ["Al", "4c", 0.3812, 0.25, 0.275]], "relaxed_in": "r²SCAN", "starting_structure": "a calculated one from the Alexandria database"}, "ground_state": {"method": "r²SCAN", "program": "dft", "energy_above_hull_meV_per_atom": 76, "magnetic_order": "none"}, "notes_on_the_results": {"notes": ["The plasma frequency is 4.49 eV along b, 3.15 along a and 2.71 along c, with a root mean square of 3.54. On their own k-mesh, these sums have 0.33 states per eV and atom at the Fermi level.", "The resistivity times λ is 15.1 × 10⁻¹⁶ Ω m² along b, 28.4 along a and 33.1 along c, with a harmonic mean of 22.8.", "The remaining notes are on the crystal's structure and ground state.", "Another structure of this formula, one from OQMD in space group I4mm, lies 10 meV per atom below the crystal."]}, "run_times": {"this_property": ["r²SCAN single point with band energies, 15 runs (20 atoms, 120 k-points): from 8 s (bands at 40 k-points) to 1.8 min (bands at 1,056 k-points) on 16 vCPUs, summing to 12 min.", "BoltzTraP2, band interpolation and Boltzmann transport, 5 runs (20 atoms): from 2 s (10 bands, 40 irreducible k-points) to 16 s (12 bands, 1,616 irreducible k-points) on 4 vCPUs (AMD EPYC), summing to 32 s.", "BoltzTraP2, band interpolation and Boltzmann transport (20 atoms, 12 bands, 4,224 irreducible k-points): 56 s on 32 vCPUs (Intel Xeon).", "Together these used 3.9 vCPU-hours."]}}